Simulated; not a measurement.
{"formula": "YMgPt2P2", "space_group": "P6_3/mmc", "property": "plasma frequency and Fermi velocity", "method": {"name": "r²SCAN", "program": "The DFT code and BoltzTraP2 26.3.1", "known_error": "In our tests on 28 metals, its plasma frequencies missed the measured ones by 13% in the median and were mostly too high, most of all in the magnets Fe and FeSn, at 1.7 and 2.6 times the measured."}, "notes": ["BoltzTraP2 interpolated the bands from 510 irreducible k-points. The sums over the Fermi surface are at 300 K, without spin–orbit coupling. The plasma frequency is Drude's, unscreened. All electrons are taken to have one mean free path λ, which isn't calculated. Correlations that make electrons heavier are left out."], "values": {"plasma_frequency_eV": 5.01, "rms_fermi_velocity_1e5_m_per_s": 7.3, "resistivity_times_mean_free_path_1e-16_ohm_m2": 15.0, "lowest_plasma_frequency_eV": 4.52, "highest_plasma_frequency_eV": 5.23, "resistivity_times_mean_free_path_along_best_axis_1e-16_ohm_m2": 14.0, "resistivity_times_mean_free_path_along_worst_axis_1e-16_ohm_m2": 17.5}, "structure": {"cell": {"a": 4.026, "c": 15.011}, "sites": [["Y", "2a", 0, 0, 0], ["Mg", "2b", 0, 0, 0.25], ["Pt", "4f", "1/3", "2/3", 0.143], ["P", "4f", "1/3", "2/3", 0.6208]], "relaxed_in": "r²SCAN", "starting_structure": "a calculated one, made by putting other elements into a structure from the Materials Project or the Crystallography Open Database and relaxing it with the learned potential PET-OMat"}, "ground_state": {"method": "r²SCAN", "program": "dft", "energy_above_hull_meV_per_atom": 12, "magnetic_order": "none"}, "notes_on_the_results": {"notes": ["The plasma frequency is 5.23 eV in the ab plane and 4.52 along c, with a root mean square of 5.01. On their own k-mesh, these sums have 0.32 states per eV and atom at the Fermi level.", "The resistivity times λ is 14.0 × 10⁻¹⁶ Ω m² in the ab plane and 17.5 along c, with a harmonic mean of 15.0."]}, "run_times": {"this_property": ["r²SCAN single point with band energies (12 atoms, 300 k-points, bands at 38 k-points): 19 s on 4 vCPUs (AMD EPYC).", "r²SCAN single point with band energies, 6 runs (12 atoms, 300 k-points): from 10 s (bands at 90 k-points) to 15 s (bands at 510 k-points) on 16 vCPUs (AMD EPYC), summing to 74 s.", "BoltzTraP2, band interpolation and Boltzmann transport, 4 runs (12 atoms, 10 bands): from 12 s (90 irreducible k-points) to 22 s (510 irreducible k-points) on 4 vCPUs (AMD EPYC), summing to 64 s.", "Together these used 25 vCPU-minutes."]}}